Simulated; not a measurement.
{"material": "4 layers of InSe, stacked as AbbA BccB CaaC BccB", "series": ["4 layers of InSe: the stacking changes"], "method": "Plane-wave PAW DFT in VASP, with static nuclei and a dipole correction, for a free-standing stack. It's relaxed in r²SCAN+rVV10 at 380 eV and 9×9 k-points, and again in each of rev-vdW-DF2, optB86b-vdW and LDA, on that method's own lattice. The lattice is the lone layer's. HSE06-D3(BJ) gives single points on the r²SCAN+rVV10 structures, at 350 eV and 6×6 k-points. Levels are generalised Kohn–Sham ones, on the mesh and the lines of symmetry, or for HSE06 on its mesh and at the main method's edges and valleys. Spin–orbit coupling is left out unless it's named, and starts with spin were tried in r²SCAN+rVV10. Each layer's type of structure is assumed, and it may never have been made in that form. The stacking is chosen, and keeps its threefold symmetry. It needn't be the lowest. The FFT grids are set by hand, so that compared runs share them, and VASP warns wherever one is under its accurate size.", "definitions": "A stacking's letters are its planes' sites from the bottom, with capitals for the anions and a space between layers. Two layers are parallel if the sites run the same way from the first plane of each to its second. The binding energy is against the layers alone on the same lattice, per area of one interface, and a spacing is between the facing planes of atoms. The potential's step is the electrostatic potential in the vacuum above less that below, and so is positive where the dipole points up. An electron's vacuum level is that much higher below than above. The polarisation is the dipole per area, which is ε₀ times the step. The moved electrons are those that cross the middle of a gap as the layers are put together.", "known_errors": ["Against measurements, r²SCAN+rVV10's mean absolute error, as a share of their mean, is 16% for the steps of BN's and four dichalcogenides' parallel stacks of 2 to 6 layers (chiefly Wang et al., arXiv:2108.07659, and Cao et al., arXiv:2407.20303; 14 values, mostly too low; 18% in changes between like cases, with 13 of 16 the right way; mark met); 0.3% for hexagonal layers' lattice constants, against their bulk crystals' (11 values, mostly too high; 2.2% in changes between like cases, with 53 of 53 the right way; mark met); 1.6% for the distances between layers' middles, against their bulk crystals' (13 values, mostly too high; 3.4% in changes between like cases, with 67 of 67 the right way; mark met). The marks are our own, and were set beforehand.", "r²SCAN+rVV10's steps are 10% off measured ones in bilayers and 20% in thicker stacks, for BN and dichalcogenides. It puts MoS₂'s above those of WS₂, MoSe₂ and WSe₂, where the one study of all four puts it lowest.", "The LDA has no long-range dispersion. Its binding energies in an early sample of bilayers differ from r²SCAN+rVV10's by 34% (144 cases, mostly below, and 50% at worst).", "Band edges and gaps weren't checked against measurements. These methods' gaps, HSE06's included, are usually under a free layer's quasiparticle gap."], "doubts": ["Some of these results are doubtful; see the notes after them."], "layers": [{"layer": "InSe", "structure": "of GaSe's type", "r²SCAN+rVV10": {"own_lattice_constant_A": 4.005, "strain_percent": 0.0, "size_of_its_own_step_V": 0.0}}], "each_layer_against_the_one_below": ["parallel", "parallel", "parallel"], "lattice_constant_A": {"r²SCAN+rVV10": 4.005, "rev-vdW-DF2": 4.035, "optB86b-vdW": 4.022, "LDA": 3.951}, "binding_energy_meV_per_A2": {"r²SCAN+rVV10": 14.89, "LDA": 10.21}, "spacings_from_the_bottom_A": {"r²SCAN+rVV10": [3.124, 3.118, 3.124], "rev-vdW-DF2": [3.011, 3.008, 3.011], "optB86b-vdW": [3.012, 3.009, 3.012], "LDA": [2.867, 2.867, 2.866]}, "potential's_step_mV": {"r²SCAN+rVV10": -0.5, "rev-vdW-DF2": -6.5, "optB86b-vdW": -7.1, "LDA": -10.7}, "methods_agree_on_its_sign": "too small to tell in some", "polarisation_pC_per_m": {"r²SCAN+rVV10": -0.004, "rev-vdW-DF2": -0.058, "optB86b-vdW": -0.063, "LDA": -0.095}, "rise_of_the_mean_potential_at_the_atoms_from_each_layer_to_the_next_mV": {"r²SCAN+rVV10": [12.6, -1.7, -11.5], "rev-vdW-DF2": [11.4, -9.3, -8.8], "rev-vdW-DF2 with spin–orbit coupling": [11.2, -9.5, -8.6], "optB86b-vdW": [10.2, -9.4, -8.2], "LDA": [6.0, -15.1, -2.1]}, "electrons_moved_up_across_each_gap_1e12_per_cm2": {"r²SCAN+rVV10": [0.19, 0.32, -0.22]}, "gap_eV": {"r²SCAN+rVV10": 1.171, "rev-vdW-DF2": 0.59, "rev-vdW-DF2 with spin–orbit coupling": 0.573, "optB86b-vdW": 0.666, "LDA": 0.664, "HSE06": 1.504}, "valence_and_conduction_edges_against_the_vacuum_above_eV": {"r²SCAN+rVV10": [-5.722, -4.551], "rev-vdW-DF2": [-5.627, -5.037], "rev-vdW-DF2 with spin–orbit coupling": [-5.601, -5.028], "optB86b-vdW": [-5.601, -4.936], "LDA": [-5.538, -4.875], "HSE06": [-5.929, -4.425]}, "their_places": {"r²SCAN+rVV10": ["0.11 of the way from Γ to K, with 16%, 35%, 34% and 15% on the layers from the bottom", "Γ, with 18%, 30%, 32% and 20% on the layers from the bottom"], "rev-vdW-DF2 with spin–orbit coupling": ["0.15 of the way from Γ to K, with 16%, 34%, 34% and 16% on the layers from the bottom", "Γ, with 22%, 27%, 28% and 23% on the layers from the bottom"], "HSE06": ["0.11 of the way from Γ to K, with 15%, 36%, 35% and 14% on the layers from the bottom", "Γ, with 18%, 31%, 32% and 19% on the layers from the bottom"]}, "r²SCAN+rVV10_structure": {"cell_A": [[3.4685, -2.0026, 0.0], [3.4685, 2.0026, 0.0], [0.0, 0.0, 45.0]], "fractional_positions": {"Se": "0.0000 0.0000 0.1583; 0.0000 0.0000 0.2771; 0.3333 0.3333 0.3466; 0.3333 0.3333 0.4654; 0.6667 0.6667 0.5347; 0.6667 0.6667 0.6534; 0.3333 0.3333 0.7229; 0.3333 0.3333 0.8417", "In": "0.3333 0.3333 0.1867; 0.3333 0.3333 0.2487; 0.6667 0.6667 0.3750; 0.6667 0.6667 0.4369; 0.0000 0.0000 0.5631; 0.0000 0.0000 0.6250; 0.6667 0.6667 0.7513; 0.6667 0.6667 0.8133"}}, "notes_on_the_results": {"doubts": ["At HSE06's coarser settings r²SCAN+rVV10's step is 0.3 mV, in place of -0.5, so HSE06's isn't given."]}, "run_times": ["r²SCAN+rVV10 relaxation in VASP, 3 runs (4 atoms): 139 to 314 s each on 8 vCPUs (AMD EPYC, Intel Xeon).", "r²SCAN+rVV10 relaxation in VASP (16 atoms): 2,444 s on 16 vCPUs (Intel Xeon).", "r²SCAN+rVV10 single point and bands in VASP (16 atoms): 784 s on 32 vCPUs (AMD EPYC).", "rev-vdW-DF2 relaxation in VASP, 2 runs (4 atoms): 170 to 203 s each on 8 vCPUs (AMD EPYC).", "rev-vdW-DF2 relaxation in VASP (16 atoms): 445 s on 16 vCPUs (AMD EPYC).", "rev-vdW-DF2 single point and bands in VASP (16 atoms): 337 s on 16 vCPUs (AMD EPYC).", "rev-vdW-DF2 single point and bands with spin–orbit coupling in VASP (16 atoms): 1,651 s on 32 vCPUs (AMD EPYC).", "optB86b-vdW relaxation in VASP, 2 runs (4 atoms): 135 to 178 s each on 8 vCPUs (AMD EPYC).", "optB86b-vdW relaxation in VASP (16 atoms): 308 s on 16 vCPUs (AMD EPYC).", "optB86b-vdW single point and bands in VASP (16 atoms): 299 s on 16 vCPUs (AMD EPYC).", "LDA relaxation in VASP, 2 runs (4 atoms): 49 to 68 s each on 8 vCPUs (AMD EPYC).", "LDA relaxation in VASP (16 atoms): 455 s on 16 vCPUs (AMD EPYC).", "LDA single point and bands in VASP (16 atoms): 297 s on 16 vCPUs (Intel Xeon).", "r²SCAN+rVV10 single points with spin in VASP (16 atoms): 1,905 s on 16 vCPUs (AMD EPYC).", "r²SCAN+rVV10 single points of the layers, together and alone, in VASP (16 atoms): 793 s on 16 vCPUs (AMD EPYC).", "HSE06-D3(BJ) single point in VASP (16 atoms): 3,012 s on 32 vCPUs (AMD EPYC)."]}